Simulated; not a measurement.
{"material": "amorphous SiO₂/largely crystalline HfO₂ with an oxide layer of 75% Te and 25% Ga", "family": "dipole layers between amorphous silica and largely crystalline hafnia", "design": {"dopant": "Ga", "codopant": "Te", "share": 75}, "added_cations_1e14_per_cm2": {"Ga": 1.81, "Te": 5.44}, "method": "Learned potentials made this structure. NEP89 quenched the two films, and PET-MAD relaxed them, and then, with every mass set to 25 u, melted the middle of the stack at 5000 K, held it at 3200 K for 4.5 ps, cooled it to 1400 K in 9 ps and then to 100 K, and relaxed it. r²SCAN at 500 eV (PAW, Γ point, dipole correction) then relaxed it for up to 12 steps, towards 0.12 eV/Å. Atoms tagged 0 stayed where the potentials put them, and those tagged 2 moved as one body. The undoped stacks' and crystalline oxides' values were calculated beforehand in the DFT code, with the same PAW files. A threshold shift is the vacuum step of a blank, which is the same stack with a layer of HfO₂, less this stack's.", "check_against_measurements": "This method missed its check: for six elements, differences between mean shifts were 0.32 V off, where 0.25 was allowed and predicting no change gives 0.44. That supports a large change's direction, and not its size. The other quantities are unchecked. No measured shift was compared for Ga. No measured shift was compared for Te.", "limits": "There is no silicon channel, gate metal or fixed charge, and the layer was put at the interface by hand. The potentials have no explicit long-range electrostatics. PET-MAD's energies favour large dipoles more than r²SCAN's do, so it probably exaggerates differences between layers. The slab's free faces can set its gap. The melt's height is fixed by an assumed volume for each oxide, which the added thickness mostly repeats.", "note": "This is one small glass. Its step scatters from glass to glass by 0.6 to 1.2 V, depending on the layer, so only the mean of many is a prediction. A state's shares are as the DFT code divides it among the atoms, and another division would give other shares.", "zero_of_the_shifts": "The blank only adds HfO₂ to HfO₂, which should shift nothing, yet its vacuum step lies 0.26 ± 0.05 V from that of the stack with no layer, for an unknown cause. So the zero of these shifts is unsure by about that much, and those from the blank were mostly more negative than the measured ones.", "threshold_shift_of_all_cells_V": {"mean": -0.64, "standard_error": 0.068, "cells": 127, "mean_from_the_stack_with_no_layer": -0.374}, "r2SCAN": {"vacuum_step_hafnia_less_silica_eV": 0.348, "slab_gap_eV": 2.768, "highest_filled_state_shares": {"O": 0.95, "Si": 0.0, "Hf": 0.05, "Te": 0.0, "Ga": 0.0}, "lowest_empty_state_shares": {"O": 0.49, "Si": 0.03, "Hf": 0.0, "Te": 0.47, "Ga": 0.01}, "threshold_shift_V": -1.438, "largest_force_left_eV_per_angstrom": 0.095, "dopants": {"Ga": {"effective_coordination_number": 3.99, "oxygen_bond_angstrom": 1.849, "share_of_its_oxygens_on_Si": 0.25, "share_of_its_oxygens_on_Hf": 0.38}, "Te": {"effective_coordination_number": 3.22, "oxygen_bond_angstrom": 1.903, "share_of_its_oxygens_on_Si": 0.17, "share_of_its_oxygens_on_Hf": 0.56}}, "Si_O_Si_bridges": 45, "oxygens_on_one_Si": 6, "O_O_bonds": 0}, "structure_from_the_learned_potentials": {"cell_angstrom": [10.5, 10.5, 30.0], "elements": "O O O Si O O Si Si O O O O O O Si O O Si Si O O O Si O O Si Si Si Si O O O Si Si O O O O O O O O O Si O Si O O O O O O Si Si Si O Si O Si O Si O O Si O Si Si O O O O O O O Hf Hf O O O Hf O O O Hf O Hf Hf O O O O Hf O Hf O O Hf O Hf O Hf O O Hf O Hf O O O O O O Hf O O O O Hf Hf Hf O O O O O Hf O Hf O O O Hf Hf Hf O O Hf O Hf O O O O O O O O O Te Ga Te Ga O O O Te O O O Te O O Te O O Te O", "tags": "01010100010011000111100111110000001010000111001100110011100000001111001121211112211112222111111121111222212212222111221122211112121121122122112111111111111111111111111", "positions_angstrom": [[1.491, 1.993, 8.933], [2.425, 4.159, 10.319], [9.067, 2.102, 5.427], [4.513, 8.973, 11.893], [9.126, 8.83, 7.585], [1.794, 5.987, 11.867], [10.117, 4.784, 8.309], [3.852, 3.66, 6.596], [1.049, 8.034, 7.652], [4.042, 8.365, 10.493], [8.272, 7.332, 5.585], [5.706, 0.946, 8.154], [7.298, 2.174, 9.854], [0.3, 10.15, 9.161], [5.2, 6.271, 7.211], [8.322, 10.027, 5.39], [3.523, 3.583, 8.156], [0.594, 1.04, 9.937], [1.544, 5.515, 10.33], [7.951, 5.15, 14.153], [4.56, 7.611, 12.848], [2.605, 4.09, 5.684], [10.39, 8.672, 8.588], [1.454, 0.774, 11.29], [8.472, 6.188, 11.619], [8.336, 2.199, 11.118], [7.455, 9.968, 11.432], [7.796, 5.03, 12.572], [1.323, 4.971, 6.059], [8.034, 4.657, 5.781], [4.728, 7.453, 6.205], [4.507, 6.543, 8.658], [7.152, 0.854, 8.905], [3.943, 8.838, 6.501], [2.17, 6.796, 9.539], [4.949, 4.838, 6.506], [0.018, 5.044, 9.878], [9.481, 3.463, 7.605], [6.614, 1.457, 5.708], [8.233, 0.871, 7.686], [0.058, 4.29, 5.319], [7.396, 10.049, 9.808], [1.814, 3.118, 15.491], [3.483, 7.674, 9.164], [1.112, 4.947, 7.687], [1.286, 8.006, 6.039], [9.783, 1.851, 10.454], [3.636, 1.878, 10.435], [4.82, 10.1, 6.074], [6.773, 6.34, 7.472], [8.251, 3.573, 11.945], [9.972, 7.807, 9.946], [9.26, 3.594, 5.988], [5.319, 1.043, 6.564], [2.8, 2.865, 9.409], [2.028, 7.275, 14.257], [2.957, 1.162, 11.774], [9.29, 6.03, 7.67], [9.034, 8.709, 5.96], [0.013, 8.662, 5.311], [8.076, 6.075, 6.588], [2.578, 8.879, 5.651], [1.52, 6.485, 5.562], [8.101, 0.973, 6.064], [5.985, 9.577, 11.904], [1.064, 6.473, 13.277], [9.359, 7.545, 11.461], [10.451, 7.492, 12.648], [3.565, 8.89, 8.08], [4.25, 2.17, 6.168], [3.588, 10.233, 12.278], [7.879, 0.919, 12.048], [6.911, 5.364, 23.982], [6.257, 0.729, 20.377], [4.198, 5.601, 24.082], [5.952, 10.201, 18.375], [3.035, 2.157, 13.016], [2.522, 1.328, 20.692], [7.497, 1.091, 18.108], [4.315, 1.698, 24.122], [8.222, 0.249, 24.124], [4.78, 2.274, 18.398], [2.331, 7.891, 18.213], [9.036, 8.83, 19.863], [2.327, 4.114, 20.791], [6.98, 7.291, 23.296], [1.416, 3.557, 22.513], [5.277, 7.314, 24.515], [10.496, 3.481, 24.102], [9.844, 7.112, 20.141], [4.523, 7.319, 19.812], [0.747, 1.162, 19.735], [9.398, 0.299, 19.946], [8.139, 5.429, 16.238], [8.258, 1.336, 21.883], [4.679, 5.108, 18.6], [9.573, 9.071, 23.918], [1.157, 8.897, 16.125], [3.862, 5.321, 20.485], [4.628, 3.053, 15.5], [8.054, 1.848, 19.968], [8.039, 8.049, 24.689], [8.326, 6.174, 22.151], [9.189, 5.1, 23.676], [5.706, 1.947, 22.689], [4.415, 1.734, 20.225], [2.729, 2.107, 23.04], [4.909, 5.388, 22.268], [1.139, 9.761, 20.257], [2.344, 5.013, 23.519], [2.993, 10.49, 24.282], [8.498, 9.004, 22.207], [6.4, 3.869, 22.534], [2.039, 5.677, 16.594], [3.283, 9.463, 21.958], [1.76, 1.488, 17.979], [10.272, 6.76, 24.162], [4.188, 8.927, 23.752], [6.095, 6.763, 18.67], [8.783, 2.215, 16.912], [4.646, 3.648, 24.597], [5.506, 0.008, 24.242], [8.034, 3.288, 23.581], [5.278, 0.408, 16.525], [2.409, 6.85, 21.07], [8.619, 5.533, 20.259], [7.244, 3.587, 16.941], [9.4, 1.792, 23.459], [7.765, 1.324, 15.339], [0.221, 0.343, 24.069], [5.997, 5.833, 16.546], [5.29, 3.775, 17.207], [6.842, 0.108, 22.616], [2.946, 8.603, 20.013], [9.648, 2.522, 18.811], [2.892, 7.341, 23.978], [1.702, 0.211, 22.549], [4.187, 10.132, 19.254], [1.308, 6.818, 22.77], [5.813, 8.762, 22.349], [0.321, 1.811, 21.825], [0.008, 5.061, 22.059], [0.85, 8.787, 22.885], [7.114, 8.7, 19.25], [0.528, 5.102, 13.912], [7.722, 7.47, 15.764], [8.478, 8.835, 11.862], [6.167, 5.176, 12.23], [1.685, 1.251, 16.145], [0.687, 4.815, 15.694], [4.383, 5.794, 12.126], [3.311, 3.368, 14.316], [8.061, 5.882, 18.261], [10.336, 1.118, 16.054], [5.593, 8.379, 17.243], [2.525, 7.508, 16.348], [3.806, 5.056, 13.724], [7.8, 3.682, 20.85], [6.476, 9.428, 14.621], [5.875, 7.708, 15.475], [9.469, 8.924, 17.834], [9.969, 6.612, 16.139], [9.716, 8.511, 16.044], [9.678, 4.0, 16.322], [6.737, 6.105, 20.386], [6.045, 0.789, 14.876], [5.025, 3.514, 20.833]]}, "structure_after_r2SCAN": {"cell_angstrom": [10.5, 10.5, 30.0], "elements": "O O O Si O O Si Si O O O O O O Si O O Si Si O O O Si O O Si Si Si Si O O O Si Si O O O O O O O O O Si O Si O O O O O O Si Si Si O Si O Si O Si O O Si O Si Si O O O O O O O Hf Hf O O O Hf O O O Hf O Hf Hf O O O O Hf O Hf O O Hf O Hf O Hf O O Hf O Hf O O O O O O Hf O O O O Hf Hf Hf O O O O O Hf O Hf O O O Hf Hf Hf O O Hf O Hf O O O O O O O O O Te Ga Te Ga O O O Te O O O Te O O Te O O Te O", "tags": "01010100010011000111100111110000001010000111001100110011100000001111001121211112211112222111111121111222212212222111221122211112121121122122112111111111111111111111111", "positions_angstrom": [[1.491, 1.993, 8.933], [2.42, 4.135, 10.322], [9.067, 2.102, 5.427], [4.49, 8.972, 11.865], [9.126, 8.83, 7.585], [1.804, 6.029, 11.808], [10.117, 4.784, 8.309], [3.852, 3.66, 6.596], [1.049, 8.034, 7.652], [3.912, 8.375, 10.496], [8.272, 7.332, 5.585], [5.706, 0.946, 8.154], [7.29, 2.169, 9.849], [0.31, 10.149, 9.141], [5.2, 6.271, 7.211], [8.322, 10.027, 5.39], [3.523, 3.583, 8.156], [0.598, 1.034, 9.93], [1.544, 5.493, 10.311], [7.96, 5.154, 14.087], [4.649, 7.591, 12.765], [2.605, 4.09, 5.684], [10.39, 8.672, 8.588], [1.457, 0.762, 11.276], [8.51, 6.154, 11.554], [8.346, 2.18, 11.102], [7.449, 9.946, 11.388], [7.817, 5.02, 12.521], [1.323, 4.971, 6.059], [8.034, 4.657, 5.781], [4.728, 7.453, 6.205], [4.507, 6.543, 8.658], [7.152, 0.854, 8.905], [3.943, 8.838, 6.501], [2.157, 6.743, 9.462], [4.949, 4.838, 6.506], [0.015, 5.019, 9.87], [9.481, 3.463, 7.605], [6.614, 1.457, 5.708], [8.233, 0.871, 7.686], [0.058, 4.29, 5.319], [7.444, 10.035, 9.76], [1.84, 3.146, 15.423], [3.452, 7.66, 9.152], [1.112, 4.947, 7.687], [1.286, 8.006, 6.039], [9.782, 1.843, 10.412], [3.643, 1.851, 10.417], [4.82, 10.1, 6.074], [6.773, 6.34, 7.472], [8.275, 3.556, 11.908], [9.983, 7.805, 9.929], [9.26, 3.594, 5.988], [5.319, 1.043, 6.564], [2.806, 2.85, 9.414], [2.094, 7.325, 14.149], [2.958, 1.152, 11.773], [9.29, 6.03, 7.67], [9.034, 8.709, 5.96], [0.013, 8.662, 5.311], [8.076, 6.075, 6.588], [2.578, 8.879, 5.651], [1.52, 6.485, 5.562], [8.101, 0.973, 6.064], [5.936, 9.617, 11.746], [1.093, 6.511, 13.23], [9.361, 7.53, 11.442], [10.453, 7.516, 12.618], [3.565, 8.89, 8.08], [4.25, 2.17, 6.168], [3.574, 10.223, 12.299], [7.903, 0.882, 12.006], [6.914, 5.382, 23.849], [6.288, 0.734, 20.258], [4.201, 5.619, 23.949], [5.982, 10.227, 18.27], [3.036, 2.172, 12.985], [2.532, 1.361, 20.533], [7.529, 1.096, 17.97], [4.318, 1.716, 23.988], [8.225, 0.267, 23.991], [4.899, 2.264, 18.309], [2.337, 7.911, 18.101], [9.076, 8.855, 19.81], [2.318, 4.151, 20.648], [6.983, 7.309, 23.162], [1.419, 3.575, 22.38], [5.28, 7.332, 24.382], [10.499, 3.499, 23.968], [9.878, 7.138, 20.072], [4.553, 7.352, 19.693], [0.76, 1.18, 19.598], [9.413, 0.325, 19.827], [8.2, 5.476, 16.184], [8.266, 1.353, 21.758], [4.686, 5.132, 18.477], [9.576, 9.089, 23.784], [1.191, 8.922, 15.994], [3.859, 5.342, 20.362], [4.667, 3.078, 15.426], [8.073, 1.856, 19.851], [8.042, 8.067, 24.555], [8.328, 6.192, 22.018], [9.192, 5.118, 23.543], [5.709, 1.965, 22.555], [4.443, 1.738, 20.132], [2.732, 2.125, 22.907], [4.912, 5.406, 22.134], [1.143, 9.773, 20.122], [2.347, 5.031, 23.386], [2.996, 10.508, 24.148], [8.501, 9.022, 22.074], [6.403, 3.887, 22.401], [2.116, 5.724, 16.467], [3.299, 9.51, 21.817], [1.776, 1.492, 17.822], [10.275, 6.778, 24.028], [4.191, 8.946, 23.618], [6.141, 6.799, 18.602], [8.798, 2.229, 16.794], [4.649, 3.666, 24.463], [5.509, 0.026, 24.109], [8.036, 3.306, 23.447], [5.261, 0.423, 16.407], [2.429, 6.888, 20.946], [8.68, 5.532, 20.166], [7.292, 3.624, 16.854], [9.403, 1.811, 23.325], [7.738, 1.338, 15.223], [0.224, 0.361, 23.936], [6.063, 5.876, 16.474], [5.336, 3.793, 17.137], [6.845, 0.126, 22.483], [2.973, 8.633, 19.906], [9.672, 2.525, 18.671], [2.895, 7.359, 23.844], [1.705, 0.229, 22.415], [4.214, 10.154, 19.134], [1.311, 6.836, 22.637], [5.816, 8.78, 22.215], [0.33, 1.833, 21.682], [-0.008, 5.06, 21.903], [0.853, 8.805, 22.751], [7.155, 8.721, 19.155], [0.58, 5.128, 13.851], [7.764, 7.516, 15.604], [8.423, 8.78, 11.829], [6.2, 5.165, 12.121], [1.694, 1.272, 16.003], [0.727, 4.863, 15.643], [4.432, 5.79, 12.057], [3.333, 3.401, 14.277], [8.141, 5.939, 18.161], [10.353, 1.151, 15.898], [5.66, 8.416, 17.131], [2.569, 7.562, 16.266], [3.868, 5.059, 13.64], [7.825, 3.684, 20.709], [6.395, 9.445, 14.473], [5.91, 7.702, 15.397], [9.521, 8.936, 17.744], [10.025, 6.669, 16.028], [9.751, 8.563, 15.962], [9.719, 4.036, 16.235], [6.759, 6.051, 20.265], [6.023, 0.806, 14.773], [5.025, 3.533, 20.705]]}, "run_times": ["melt and quench of 2 cells with the learned potential PET-MAD, 64 runs (167 atoms): 2,304 to 5,700 s each on 4 vCPUs (AMD EPYC, Intel Xeon).", "r²SCAN relaxation, 128 runs (167 atoms): 124 to 1,288 s each on 16 vCPUs (AMD EPYC, Intel Xeon).", "HSE06 single point, 3 runs (167 atoms): 437 to 602 s each on 16 vCPUs (AMD EPYC)."]}